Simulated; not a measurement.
{"formula": "Ag3Ga4", "space_group": "C2/m", "property": "plasma frequency and Fermi velocity", "method": {"name": "r²SCAN", "program": "The DFT code and BoltzTraP2 26.3.1", "known_error": "In our tests on 28 metals, its plasma frequencies missed the measured ones by 13% in the median and were mostly too high, most of all in the magnets Fe and FeSn, at 1.7 and 2.6 times the measured."}, "notes": ["BoltzTraP2 interpolated the bands from 3692 irreducible k-points. The sums over the Fermi surface are at 300 K, without spin–orbit coupling. The plasma frequency is Drude's, unscreened. All electrons are taken to have one mean free path λ, which isn't calculated. Correlations that make electrons heavier are left out."], "caution": "The crystal's structure or ground state is in some doubt; see the notes after the results.", "structure": {"cell": {"a": 13.223, "b": 3.127, "c": 6.786, "beta": 116.45}, "sites": [["Ag", "2a", 0, 0, 0], ["Ag", "4i", 0.2408, 0, 0.3105], ["Ga", "4i", 0.0779, 0, 0.4456], ["Ga", "4i", 0.357, 0, 0.0834]], "relaxed_in": "r²SCAN", "starting_structure": "a calculated one from the Alexandria database"}, "values": {"plasma_frequency_eV": 6.03, "rms_fermi_velocity_1e5_m_per_s": 9.23, "resistivity_times_mean_free_path_1e-16_ohm_m2": 13.3, "lowest_plasma_frequency_eV": 5.65, "highest_plasma_frequency_eV": 6.42, "resistivity_times_mean_free_path_along_best_axis_1e-16_ohm_m2": 12.2, "resistivity_times_mean_free_path_along_worst_axis_1e-16_ohm_m2": 14.3}, "ground_state": {"method": "r²SCAN", "program": "dft", "energy_above_hull_meV_per_atom": 82, "magnetic_order": "none"}, "notes_on_the_results": {"notes": ["The plasma frequency is 6.42 eV at 20° from [101], 5.99 along b and 5.65 at 18° from [10−1], with a root mean square of 6.03. On their own k-mesh, these sums have 0.29 states per eV and atom at the Fermi level.", "The resistivity times λ is 12.2 × 10⁻¹⁶ Ω m² at 21° from [101], 13.7 along b and 14.3 at 17° from [10−1], with a harmonic mean of 13.3.", "The remaining notes are on the crystal's structure and ground state.", "Another structure of this formula, one from Alexandria in space group P-1, lies 5 meV per atom below the crystal."]}, "run_times": {"this_property": ["r²SCAN single point with band energies, 9 runs (7 atoms, 400 k-points): from 7 s (bands at 320 k-points) to 26 s (bands at 1,326 k-points) on 16 vCPUs, summing to 2.4 min.", "BoltzTraP2, band interpolation and Boltzmann transport, 3 runs (7 atoms, 6 bands): from 12 s (414 irreducible k-points) to 16 s (176 irreducible k-points) on 4 vCPUs (AMD EPYC), summing to 42 s.", "BoltzTraP2, band interpolation and Boltzmann transport (7 atoms, 6 bands, 3,692 irreducible k-points): 40 s on 32 vCPUs (Intel Xeon).", "Together these used 62 vCPU-minutes."]}}